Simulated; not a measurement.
{"formula": "Na2Gd2Ti3O10", "space_group": "I4/mmm", "property": "lattice thermal conductivity", "of": {"temperature_K": 300}, "method": {"name": "harmonic phonons by finite displacements in r²SCAN", "program": "Our DFT code for the forces and phonopy 4.13 for the interpolation, with our own scripts for the force constants and sums", "known_error": "In our tests of r²SCAN, 11 of 136 crystals with a measured structure had an imaginary mode, and in 7 crystals whose lowest mode was at 20i to 73i cm⁻¹, VASP's lay within 9 cm⁻¹ of it."}, "notes": ["Its magnetic state has less symmetry than its space group, as has any distortion that comes with it, which can split modes, and where it makes two kinds of one named point, the softer is listed.", "Wavevectors q are in the reciprocal axes of the conventional cell.", "The remaining notes are on the crystal's structure and ground state.", "The gap in r²SCAN is typically 20 to 30% too narrow, by our tests.", "r²SCAN can choose the wrong magnetic order, or give one to a crystal that really has none."], "values": {"conductivity_W_per_m_K": null}, "structure": {"cell": {"a": 3.796, "c": 28.355}, "sites": [["Na", "4e", 0, 0, 0.2878], ["Gd", "4e", 0, 0, 0.4245], ["Ti", "2a", 0, 0, 0], ["Ti", "4e", 0, 0, 0.146], ["O", "4c", 0, 0.5, 0], ["O", "4e", 0, 0, 0.0675], ["O", "4e", 0, 0, 0.2077], ["O", "8g", 0, 0.5, 0.1306]], "relaxed_in": "r²SCAN", "starting_structure": "a calculated one from the Materials Project"}, "ground_state": {"method": "r²SCAN", "program": "our DFT code", "energy_above_hull_meV_per_atom": 77, "magnetic_order": "antiferromagnetic"}, "notes_on_the_results": {"notes": ["No conductivity was calculated, since the Boltzmann equation needs every phonon to be real.", "There are imaginary modes at 5 of the 5 wavevectors that were calculated. The lowest calculated mode is 271i cm⁻¹ at q = (1/2, 1/2, 0). It has 100% of its kinetic energy on O, and moves the atoms mostly perpendicular to c. O moves furthest. So the crystal, as calculated, would distort at 0 K."]}, "run_times": {"this_property": ["Our DFT code, r²SCAN single point, 76 runs (spin-polarised): from 28 s (34 atoms, 60 k-points) to 2.8 min (68 atoms, 30 k-points) on 16 vCPUs (AMD EPYC), summing to 2.2 h.", "Our DFT code, PBEsol single point, 2 runs (34 atoms, spin-polarised): 57 s (36 k-points) and 62 s (100 k-points) on 4 vCPUs (Intel Xeon).", "Our DFT code, PBEsol relaxation (34 atoms, 36 k-points, spin-polarised, 8 steps): 27 s on 16 vCPUs (AMD EPYC).", "Our DFT code, PBEsol single point with band energies, 2 runs (34 atoms, 100 k-points, spin-polarised): 28 s (bands at 8 k-points) and 36 s (bands at 45 k-points) on 16 vCPUs (AMD EPYC).", "Our DFT code, PBEsol DFPT permittivity and Born charges with their ground state (34 atoms, 48 k-points, 192-point k-mesh for the field's response in a reduced basis, spin-polarised): 7.6 min on 16 vCPUs (AMD EPYC).", "phonopy, phonon spectrum and thermal properties from given force constants (17 atoms): 5 s on 4 vCPUs (AMD EPYC).", "phonopy, phonon density of states from given force constants (17 atoms): 3 s on 4 vCPUs (AMD EPYC).", "Together these used 38 vCPU-hours."]}}